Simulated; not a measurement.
{"formula": "Na2TiV2Se6", "space_group": "P-1", "property": "orbital make-up of the electronic states", "method": {"name": "r²SCAN, with Löwdin's projections of the states", "program": "our DFT code", "known_error": "In our tests on 61 crystals, our DFT code and VASP agreed within 0.05 eV on a centre and 1 point on a share nine times in ten, but another choice of orbitals often changes a share by 10 to 60% of itself, and typically moves a centre by 0.1 eV, or by 0.3 for an early metal's d and 0.7 for a metal's p."}, "notes": ["Our DFT code projects the states on free atoms' orbitals, made orthogonal by Löwdin's method, and our own script averages over energy, so counts and shares are approximate.", "A shell's centre is the mean energy of the middle 80% of its filled states, over all its element's atoms, and its marks are the means around their 10% and 90% points. Its count includes its share of the bonds, so a formally empty shell has one too.", "Energies are from the valence-band top, and states are counted down to −17 eV. A shell may have gaps between its marks, so its centre is a mean and needn't be a level. Weight in a distant band can pull a mark far out, and the centre too.", "The shares of the highest filled and the lowest empty state are means over any states that are degenerate with them. Those within 0.3 eV can differ, since a flatter band nearby can outweigh that state.", "The rest of the states lies in shells that aren't named, such as most elements' outer s, or in no orbital, as between the atoms. Most metals' empty p shells aren't projected on, so their neighbours' counts and shares take in part of that weight.", "These states are calculated without spin–orbit coupling, which would split Se 4p.", "The remaining notes are on the crystal's structure and ground state.", "r²SCAN can choose the wrong magnetic order, or give one to a crystal that really has none."], "caution": "The crystal's structure or ground state is in some doubt; see the notes after the results.", "values": {"filled_shells": {"Ti 3d": {"electrons_per_atom": 2.6, "centre_eV": -2.98, "lower_mark_eV": null, "upper_mark_eV": -1.0}, "V 3d": {"electrons_per_atom": 3.7, "centre_eV": -1.8, "lower_mark_eV": -4.6, "upper_mark_eV": -0.3}, "Se 4p": {"electrons_per_atom": 4.7, "centre_eV": -3.0, "lower_mark_eV": -4.6, "upper_mark_eV": -1.4}}, "shares_within_0.3_eV_of_the_valence_band_top_percent": {"V 3d": 65, "Se 4p": 29, "Ti 3d": 4, "the rest": 2}, "shares_within_0.3_eV_of_the_conduction_band_bottom_percent": {"V 3d": 61, "Se 4p": 34, "Ti 3d": 3, "the rest": 3}, "shares_of_the_highest_filled_state_percent": {"V 3d": 53, "Se 4p": 44, "Ti 3d": 1, "the rest": 1}, "shares_of_the_lowest_empty_state_percent": {"V 3d": 61, "Se 4p": 33, "the rest": 5}, "other_spins_edge_below_the_valence_band_top_eV": 0.16, "other_spins_edge_above_the_conduction_band_bottom_eV": 0.47, "top_and_bottom_have_opposite_spins": false}, "structure": {"cell": {"a": 6.332, "b": 7.389, "c": 10.904, "alpha": 105.26, "beta": 90.81, "gamma": 97.07}, "sites": [["Na", "2i", 0.0115, 0.4972, 0.3372], ["Na", "2i", 0.4867, 0.5015, 0.1616], ["Ti", "2i", 0.2531, 0.0002, 0.252], ["V", "2i", 0.2429, 0.0018, 0.9011], ["V", "2i", 0.2551, 0.9993, 0.5988], ["Se", "2i", 0.1138, 0.2196, 0.7889], ["Se", "2i", 0.1151, 0.2035, 0.1162], ["Se", "2i", 0.1179, 0.2015, 0.4546], ["Se", "2i", 0.3822, 0.8005, 0.0457], ["Se", "2i", 0.3838, 0.7947, 0.3836], ["Se", "2i", 0.3864, 0.7804, 0.7106]], "relaxed_in": "r²SCAN", "starting_structure": "a calculated one, made by putting other elements into a structure from the Materials Project or the Crystallography Open Database and relaxing it with the learned potential PET-OMat"}, "ground_state": {"method": "r²SCAN", "program": "our DFT code", "energy_above_hull_meV_per_atom": 0, "magnetic_order": "ferromagnetic", "kind_of_order_is_decided_in_this_method": false}, "notes_on_the_results": {"notes": ["Part of Ti 3d lies far down, among the s bands, which pull its lower mark down to −6.9 eV, so that isn't given as a value.", "The remaining notes are on the crystal's structure and ground state.", "The crystal's relaxation began in space group C2/m with 11 atoms in the primitive cell, and didn't keep that symmetry.", "The magnetic order is undecided, since an order that lay near or below parallel spins in rougher runs has no final run on this structure.", "Calculated moments can open a gap as narrow as this crystal's in one that is really a metal, as r²SCAN's do in TaSe₂, though a real gap may also be wider."]}, "run_times": {"this_property": ["Our DFT code, r²SCAN single point with density of states (44 atoms, 36 k-points, 240-point k-mesh for the density of states, spin-polarised): 24 min on 16 vCPUs (Intel Xeon)."]}}